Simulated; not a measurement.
{"formula": "Tl2CeAs2O6", "space_group": "C2/m", "property": "orbital make-up of the electronic states", "method": {"name": "r²SCAN+rVV10, with Löwdin's projections of the states", "program": "our DFT code", "known_error": "In our tests on 61 crystals, our DFT code and VASP agreed within 0.05 eV on a centre and 1 point on a share nine times in ten, but another choice of orbitals often changes a share by 10 to 60% of itself, and typically moves a centre by 0.1 eV, or by 0.3 for an early metal's d and 0.7 for a metal's p."}, "notes": ["Our DFT code projects the states on free atoms' orbitals, made orthogonal by Löwdin's method, and our own script averages over energy, so counts and shares are approximate.", "A shell's centre is the mean energy of the middle 80% of its filled states, over all its element's atoms, and its marks are the means around their 10% and 90% points. Its count includes its share of the bonds, so a formally empty shell has one too.", "What a shell has below the lowest energy that is counted, as in the 2s bands of N, O and F, is left out, so its count can be short.", "Energies are from the valence-band top, and states are counted down to −12 eV, or −17 for Tl 6s and As 4s. A shell may have gaps between its marks, so its centre is a mean and needn't be a level. Weight in a distant band can pull a mark far out, and the centre too.", "The shares of the highest filled and the lowest empty state are means over any states that are degenerate with them. Those within 0.3 eV can differ, since a flatter band nearby can outweigh that state.", "The rest of the states lies in shells that aren't named, such as most elements' outer s, or in no orbital, as between the atoms. Most metals' empty p shells aren't projected on, so their neighbours' counts and shares take in part of that weight.", "The d shell of Ce is wide enough to take in part of the neighbours' states, so its weight in the filled states can be too high.", "These states are calculated without spin–orbit coupling, which would split Ce 4f and Tl 6p."], "caution": "The crystal's structure or ground state is in some doubt; see the notes after the results.", "structure": {"cell": {"a": 9.371, "b": 5.969, "c": 7.155, "beta": 108.8}, "sites": [["Tl", "4i", 0.2237, 0, 0.6518], ["Ce", "2a", 0, 0, 0], ["As", "4i", 0.4052, 0, 0.262], ["O", "4i", 0.2495, 0, 0.0448], ["O", "8j", -0.0162, 0.275, 0.7766]], "relaxed_in": "r²SCAN+rVV10", "starting_structure": "a calculated one from the Alexandria database"}, "values": {"filled_shells": {"Tl 6s": {"electrons_per_atom": 1.8, "centre_eV": -3.91, "lower_mark_eV": -6.2, "upper_mark_eV": -1.3}, "Tl 6p": {"electrons_per_atom": 0.7, "centre_eV": -3.4, "lower_mark_eV": -6.5, "upper_mark_eV": -1.0}, "Ce 5d": {"electrons_per_atom": 1.4, "centre_eV": -4.27, "lower_mark_eV": -7.3, "upper_mark_eV": -1.9}, "Ce 4f": {"electrons_per_atom": 0.9, "centre_eV": -2.33, "lower_mark_eV": -4.8, "upper_mark_eV": -0.9}, "As 4s": {"electrons_per_atom": 1.2, "centre_eV": -7.69, "lower_mark_eV": -11.1, "upper_mark_eV": -0.9}, "As 4p": {"electrons_per_atom": 1.8, "centre_eV": -4.41, "lower_mark_eV": -6.3, "upper_mark_eV": -1.0}, "O 2p": {"electrons_per_atom": 4.8, "centre_eV": -3.31, "lower_mark_eV": -6.4, "upper_mark_eV": -1.5}}, "shares_within_0.3_eV_of_the_valence_band_top_percent": {"O 2p": 39, "As 4s": 17, "As 4p": 17, "Ce 4f": 10, "Tl 6s": 10, "Tl 6p": 3, "Ce 5d": 1, "the rest": 3}, "shares_within_0.3_eV_of_the_conduction_band_bottom_percent": {"Ce 4f": 97, "O 2p": 2}, "shares_of_the_highest_filled_state_percent": {"O 2p": 35, "Ce 4f": 18, "As 4s": 18, "As 4p": 16, "Tl 6s": 9, "Tl 6p": 1, "the rest": 2}, "shares_of_the_lowest_empty_state_percent": {"Ce 4f": 99}}, "ground_state": {"method": "r²SCAN+rVV10", "program": "our DFT code", "energy_above_hull_meV_per_atom": 51, "magnetic_order": "none"}, "notes_on_the_results": {"notes": ["The remaining notes are on the crystal's structure and ground state.", "The crystal's relaxation moved far from the starting structure.", "At its size, the gap in r²SCAN+rVV10 is typically 20 to 40% too narrow, by our tests, and can be under half the real one."]}, "run_times": {"this_property": ["Our DFT code, r²SCAN+rVV10 single point with density of states (11 atoms, 180 k-points, 968-point k-mesh for the density of states): 21 s on 16 vCPUs (Intel Xeon)."]}}